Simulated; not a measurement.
{"formula": "Ca2Pd2Pt6P", "space_group": "Amm2", "property": "relaxed structure and formation energy", "method": {"name": "r²SCAN", "program": "our DFT code", "known_error": "On alloys and other crystals with few anions or none in our tests, it missed measured formation enthalpies by 0.05 eV per atom and volumes by 1.5% on average. Its competing phases and elements may have used any of our builds. Put on one zero, their energies agreed within 0.13 meV per atom in nine of ten, but about one magnetic run in fifty ended in another state."}, "notes": ["A learned potential took the relaxation's first steps, and DFT finished it. No distortion of lower symmetry was looked for, except any that an order of spins or orbitals brings, so the crystal may be unstable against one.", "The values with spin–orbit coupling rest on a further run, with no atom moved. All the others leave it out. In our tests on six compounds, our DFT code and VASP differed by 0.01 eV per atom on average in the coupling's effect on the formation energy.", "The hull is built from a list of measured and predicted phases of these elements, in the same method. Most of those were relaxed by a learned potential and then loosely by DFT, which in a few left the potential's cell as it was.", "In our tests the cohesive energies of 22 transition metals missed by 0.4 eV per atom on average, and a compound carries its elements' errors in proportion.", "The states at the Fermi level are averaged over about 0.1 eV.", "A label such as Pt1 counts that element's sites, in the structure's order.", "Our list of phases has no other structure of this formula, so none was compared."], "structure": {"cell": {"a": 4.249, "b": 17.417, "c": 5.349}, "sites": [["Ca", "4d", 0, 0.1221, 0], ["Pd", "4e", 0.5, 0.1097, 0.5016], ["Pt", "2a", 0, 0, 0.5172], ["Pt", "2b", 0.5, 0, 0.1346], ["Pt", "4d", 0, 0.2027, 0.4979], ["Pt", "4e", 0.5, 0.2478, 0.241], ["P", "2b", 0.5, 0, 0.7256]], "relaxed_in": "r²SCAN", "before_relaxation": {"source": "a calculated one, made by putting other elements into a structure from the Materials Project or the Crystallography Open Database and relaxing it with the learned potential PET-OMat", "space_group": "Amm2", "cell": {"a": 4.268, "b": 17.581, "c": 5.392}, "sites": [["Ca", "4d", 0, 0.1224, 0], ["Pd", "4e", 0.5, 0.1097, 0.4985], ["Pt", "2a", 0, 0, 0.5086], ["Pt", "2b", 0.5, 0, 0.1316], ["Pt", "4d", 0, 0.2027, 0.4979], ["Pt", "4e", 0.5, 0.249, 0.2454], ["P", "2b", 0.5, 0, 0.7218]]}}, "values": {"formation_energy_eV_per_atom": -0.736, "energy_above_hull_meV_per_atom": 42, "cohesive_energy_eV_per_atom": 5.27, "band_gap_eV": 0.0, "states_at_fermi_level_per_eV_per_atom": 0.4, "unenhanced_sommerfeld_coefficient_mJ_per_K2_per_mol_of_atoms": 0.95, "density_g_per_cm3": 12.54, "volume_Å3_per_atom": 17.99, "magnetic_order": "none", "formation_energy_with_spin_orbit_eV_per_atom": -0.707, "band_gap_with_spin_orbit_eV": 0.0, "states_at_fermi_level_with_spin_orbit_per_eV_per_atom": 0.43, "dimensions_of_bonding": 3, "is_polar": true, "nearest_neighbours_Å": {"Pt–P": 2.19, "Pd–P": 2.25, "Pt–Pt": 2.64, "Ca–Pt": 3.01}, "neighbours": {"Ca": "11 Pt at 3.01 to 3.49 Å, 2 P at 3.35 Å and 4 Pd (2 at 3.42 and 2 at 3.43 Å)", "Pd": "1 P at 2.25 Å, 7 Pt at 2.67 to 2.86 Å and 4 Ca (2 at 3.42 and 2 at 3.43 Å)", "Pt1": "2 P at 2.40 Å (125° apart), 4 Pd at 2.86 Å, 2 Pt at 2.95 Å and 4 Ca (2 at 3.35 and 2 at 3.49 Å)", "Pt2": "1 P at 2.19 Å, 2 Pd at 2.74 Å, 2 Pt at 2.95 Å and 4 Ca at 3.09 Å", "Pt3": "6 Pt (2 at 2.64, 2 at 2.65 and 2 at 3.14 Å), 2 Pd at 2.67 Å and 3 Ca (1 at 3.01, 1 at 3.03 and 1 at 3.05 Å)", "Pt4": "6 Pt (2 at 2.64, 2 at 2.65 and 2 at 2.68 Å), 2 Pd at 2.78 and 2.79 Å and 4 Ca (2 at 3.31 and 2 at 3.40 Å) [distorted icosahedron]", "P": "3 Pt (1 at 2.19 and 2 at 2.40 Å), 2 Pd at 2.25 Å and 4 Ca at 3.35 Å"}, "shortest_distances_of_other_pairs_Å": {"Pd–Pd": 3.82}, "lowest_mixture_of_other_formulas": [{"formula": "Ca2Pt8P", "space_group": "Amm2", "share_of_atoms": 0.429, "formation_energy_eV_per_atom": -0.79, "structure_is_by_analogy": true}, {"formula": "Ca2Pd21P6", "space_group": "Fm-3m", "share_of_atoms": 0.251, "formation_energy_eV_per_atom": -0.634, "structure_is_from": "Alexandria"}, {"formula": "CaPt3", "space_group": "R-3m", "share_of_atoms": 0.242, "formation_energy_eV_per_atom": -0.824, "structure_is_by_analogy": true}, {"formula": "CaPt2", "space_group": "Fd-3m", "share_of_atoms": 0.078, "formation_energy_eV_per_atom": -1.024, "structure_is_from": "the Materials Project"}], "energy_above_that_mixture_meV_per_atom": 42}, "notes_on_the_results": {"notes": ["The formation energy is relative to fcc Ca, fcc Pd (ferromagnetic in r²SCAN, unlike the real metal; the moments lower that metal by about 10 meV per Pd atom), fcc Pt and black P (measured enthalpies usually start from red P or else from white P, which lies higher).", "No lower state came from starting with parallel spins."]}, "run_times": {"relaxation_and_ground_state": ["The learned potential PET-MAD, first guess at the structure, which DFT may not use (11 atoms): 12 s on 4 vCPUs (AMD EPYC).", "Our DFT code, r²SCAN single point, 5 runs (11 atoms): from 18 s (168 k-points, light settings) to 47 s (432 k-points) on 4 vCPUs (AMD EPYC), summing to 2.5 min.", "Our DFT code, r²SCAN relaxation, 2 runs (11 atoms, 5 steps): 19 s (224 k-points) and 31 s (432 k-points) on 16 vCPUs (AMD EPYC).", "Our DFT code, r²SCAN single point with band energies (11 atoms, 240 k-points, bands at 202 k-points): 25 s on 16 vCPUs (AMD EPYC).", "Our DFT code, r²SCAN single point with density of states (11 atoms, 96 k-points, 768-point k-mesh for the density of states): 17 s on 16 vCPUs (AMD EPYC).", "Our DFT code, r²SCAN+SOC single point with density of states (11 atoms, 96 k-points, 768-point k-mesh for the density of states): 55 s on 16 vCPUs (AMD EPYC).", "Together these used 50 vCPU-minutes."]}}